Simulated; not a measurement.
{"formula": "CaCo2Mn4O12", "space_group": "P1", "property": "spontaneous polarisation and its reversal", "method": {"name": "r²SCAN+U+rVV10 (U = 2.3 eV on Co and 1.7 eV on Mn), with a search for a non-polar structure from which the Berry phase could be followed, at 0 K", "program": "The DFT code, with our own scripts for that search", "known_error": "The error of these figures isn't known, since our tests against measurement counted no such run."}, "notes": ["The search went on to far references, which take a large shear, or a shift of over 1.2 Å for some atom or 0.56 Å as a root mean square.", "References were sought only in the crystal's primitive cell. An antipolar order that needs a larger cell wasn't tried, and could lie far lower, even below the crystal.", "The remaining notes are on the crystal's structure and ground state.", "In our tests on oxides, the gap in r²SCAN with a U missed measured ones by 0.5 eV on average, and was about as often too wide as too narrow.", "r²SCAN+U+rVV10 can choose the wrong magnetic order, or give one to a crystal that really has none."], "caution": "Some of these results are doubtful; see the notes after them.", "values": {"spontaneous_polarisation_μC_per_cm2": null, "switching_barrier_upper_bound_meV_per_atom": null, "polar_well_depth_upper_bound_meV_per_atom": null, "ideal_switching_field_upper_bound_MV_per_cm": null}, "structure": {"cell": {"a": 4.897, "b": 4.9, "c": 10.028, "alpha": 80.64, "beta": 84.84, "gamma": 59.98}, "sites": [["Ca", "1a", 0.0059, 0.0043, -0.0018], ["Co", "1a", 0.3348, 0.7696, 0.7226], ["Co", "1a", 0.6769, 0.9152, 0.2735], ["Mn", "1a", 0.0118, 0.2484, 0.2783], ["Mn", "1a", 0.3464, 0.579, 0.2783], ["Mn", "1a", 0.6653, 0.1059, 0.718], ["Mn", "1a", 0.9998, 0.4408, 0.718], ["O", "1a", 0.0167, 0.615, 0.1722], ["O", "1a", 0.0092, 0.8842, 0.3704], ["O", "1a", 0.3359, 0.4685, 0.6253], ["O", "1a", 0.3278, 0.0742, 0.8239], ["O", "1a", 0.3399, 0.9478, 0.1716], ["O", "1a", 0.3424, 0.2174, 0.3709], ["O", "1a", 0.6695, 0.802, 0.6253], ["O", "1a", 0.6718, 0.3974, 0.8246], ["O", "1a", 0.6839, 0.2804, 0.1723], ["O", "1a", 0.6759, 0.5506, 0.3709], ["O", "1a", 1.0023, 0.1355, 0.6258], ["O", "1a", 0.9951, 0.7417, 0.824]], "relaxed_in": "r²SCAN+U+rVV10 (U = 2.3 eV on Co and 1.7 eV on Mn)", "starting_structure": "a calculated one from the Alexandria database"}, "ground_state": {"method": "r²SCAN+U+rVV10", "program": "dft", "energy_above_hull_meV_per_atom": 56, "magnetic_order": "ferromagnetic", "kind_of_order_is_decided_in_this_method": false}, "notes_on_the_results": {"notes": ["Those differ slightly, which adds to the error of any difference between the runs, and can by itself fail a check.", "No polarisation or barrier is given. The reference is a non-polar structure halfway to the reversed crystal, but a point on the way to it couldn't be calculated. Each atom is taken straight to a nearby place of its kind in the reversed copy, so routes on which a group turns far, and most on which layers slide, aren't tried.", "Relaxed with its symmetry held, the reference has space group C2/m, and came out 0.6 meV per atom below the crystal.", "With its own axes and origin, it has a = 4.9 Å, b = 8.488 Å, c = 10.059 Å and beta = 99.32°, with Ca at 2a (0, 0, 0), Co at 4i (0.0936, 0, 0.2817), Mn at 8j (0.0922, 0.3333, 0.2775), O at 4i (0.2159, 0, 0.6272), O at 4i (0.3869, 0, 0.1749), O at 8j (0.1063, 0.1644, 0.8251) and O at 8j (0.2063, 0.3301, 0.6274).", "Another reference, in space group P-1, lies 0.4 meV per atom below the crystal, so the crystal is at best metastable. It gives no polarisation, since a point on the way to it couldn't be calculated.", "The lowest reference did relax, but we give no depth for the polar well where a calculation on its route failed or is in doubt.", "A far one, in space group R-3, lies 10.7 meV per atom above the crystal. It gives no polarisation, since a point on the way to it couldn't be calculated.", "The reference lies below the crystal, so the crystal is at best metastable.", "The remaining notes are on the crystal's structure and ground state.", "The crystal's relaxation moved far from the starting structure.", "The magnetic order is undecided, since the lowest states are too close to rank with confidence."]}, "run_times": {"this_property": ["r²SCAN+U+rVV10 relaxation, 9 runs (19 atoms, spin-polarised): from 18 s (60 k-points, 2 steps) to 1.7 min (60 k-points, 15 steps) on 16 vCPUs (AMD EPYC), summing to 9.6 min.", "r²SCAN+U+rVV10 single point with band energies, 8 runs (19 atoms, 192 k-points, spin-polarised): from 80 s (bands at 75 k-points) to 3.0 min (bands at 174 k-points) on 16 vCPUs, summing to 17 min.", "r²SCAN+U+rVV10 single point with Berry-phase polarisation, 2 runs (19 atoms, 108 k-points, spin-polarised): 2.3 to 3.4 min each on 16 vCPUs (AMD EPYC).", "r²SCAN+U+rVV10 single point with Berry-phase polarisation, 10 runs (19 atoms, 108 k-points, spin-polarised): 37 to 59 s each on 16 vCPUs (AMD EPYC), summing to 8.0 min.", "r²SCAN+U+rVV10 single point with Berry-phase polarisation, with its SCF unconverged, 6 runs (19 atoms, 108 k-points, spin-polarised): 3.9 to 9.2 min each on 16 vCPUs, summing to 42 min.", "Together these used 22 vCPU-hours."]}}